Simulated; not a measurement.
{"material": "amorphous Ge₄₉Te₅₁", "nominal_atomic_percent": {"Ge": 49.0, "Te": 51.0}, "how_its_cells_were_made": "A learned potential (a NEP) cooled 6 melts of about 100 atoms (starting temperature 1200 K) at 0.7 to 2.1 K/ps, under 0.3 GPa, and another, PET-MAD, annealed them. VASP, in r²SCAN+rVV10 without spin, then relaxed each glass's atoms and volume at 0 K. The melts were cooled under a load, which was chosen to bring six trial glasses near their measured densities. So fast a quench leaves more disorder than a real glass has, and the composition may really crystallise or unmix.", "remarks": ["Some of these results are doubtful; see the notes after them."], "cells": 5, "density": {"method": "The volume that VASP's r²SCAN+rVV10 gave after the learned potential's quench.", "known_error": "It was about 4% under the measured density in 32 chalcogenide glasses and films.", "g_per_cm3": 5.52}, "thermal_conductivity": {"method": "Calculated by the harmonic theory of Allen and Feldman, in r²SCAN+rVV10 without spin, by our plane-wave PAW DFT code. That relaxed each cell's atoms again at its volume, to 0.003 eV/Å, and found its force constants by perturbation theory, at 300 eV and Γ. They were interpolated to 4×4×4 wavevectors. The long-ranged forces of the Born charges are left out in every cell, where the filled and empty levels at that k-point, which may be a defect's, lie within 0.5 eV, and the levels there are smeared by 0.05 eV. A mode's diffusivity sums its couplings to the others by the heat flux, and we gave that sum's delta function a Gaussian's standard deviation of 0.31 to 0.33 meV, which is four spacings of the lower half of the modes. The modes have Bose–Einstein statistics, and the structure is frozen at every temperature. Anharmonicity, the long free paths of sound waves, any electrons' heat and a film's interfaces are left out.", "known_error": "It usually reads low, and it failed its check on changes. For about 35 chalcogenide glasses and films at room temperature, it gave a median of about 0.75 of the measured value, and 0.6 to 1.15 for eight in ten. Most bulk selenides read about 0.7, as did Ge₂Sb₂Te₅, the best-measured film, while one laboratory's films and two Te-rich glasses mostly read high. It followed the changes among bulk Ge–Ga–Se glasses, but among like tellurides it did worse than assuming none. Other temperatures are unchecked, and many such glasses soften or crystallise below 600 K.", "numerical_tests": "In tests on about ten chalcogenide cells, another k-point moved the value at 300 K by up to 4%, and the recommended 500 eV by about 1% at most. Leaving out the Born charges' forces lowered it by 2 to 6%. VASP's force constants, with our own sum, gave 7% more in one cell. Twice the atoms moved GeSe₂'s by −1 ± 3%.", "at_300_k_w_per_m_k": 0.177, "its_standard_error_over_the_cells": 0.007, "by_cell_at_300_k_w_per_m_k": {"1": 0.161, "2": 0.172, "3": 0.168, "4": 0.185, "5": 0.199}, "thermal_diffusivity_at_300_k_mm2_per_s": 0.133, "by_temperature_w_per_m_k": {"100 K": 0.164, "150 K": 0.172, "200 K": 0.175, "250 K": 0.176, "300 K": 0.177, "400 K": 0.178, "500 K": 0.178, "600 K": 0.178}}, "minimum_thermal_conductivity": {"method": "Cahill and Pohl's formula, for comparison, with the speeds of sound from Voigt's averages of VASP's r²SCAN+rVV10 elastic constants. For those a learned potential proposed how the ions follow a strain.", "known_error": "It reads high. For about 35 chalcogenides, the value at 300 K was a median 1.3 times the measured one, and 1.1 to 2.1 for eight in ten. Such cells' Young's moduli average about 14% under the measured ones, so the speeds are probably a little low.", "longitudinal_and_transverse_speeds_km_per_s": [2.64, 1.46], "at_300_k_w_per_m_k": 0.31, "at_high_temperature_w_per_m_k": 0.32}, "thermodynamics": {"method": "Our harmonic sums over the same r²SCAN+rVV10 modes of our DFT code, at constant volume.", "known_error": "They weren't checked against measurements. They leave out anharmonicity, expansion, the glass transition and the configurational entropy.", "heat_capacity_j_per_g_k": {"100 K": 0.194, "150 K": 0.22, "200 K": 0.231, "250 K": 0.237, "300 K": 0.24, "400 K": 0.243, "500 K": 0.245, "600 K": 0.246}, "vibrational_entropy_at_300_k_j_per_k_and_mole_of_atoms": 45.4, "zero_point_energy_mev_per_atom": 21.0}, "vibrations": {"method": "Our sums over the same harmonic r²SCAN+rVV10 modes and Allen–Feldman diffusivities of our DFT code, with the cells pooled. A participation ratio is 1 where all atoms share a mode's energy equally.", "known_error": "They weren't checked against measurements. In four cells of various glasses, VASP's wavenumbers agreed within about 5 cm⁻¹ (root mean square). So small a cell describes the lowest band poorly, and overstates a localised mode's participation ratio.", "columns": ["per cent of the modes", "their mean diffusivity in mm²/s", "per cent of the conductivity at 300 K", "their mean participation ratio at Γ"], "by_wavenumber_per_cm": {"0 to 20": [1.9, 0.614, 8.8, 0.3], "20 to 40": [9.3, 0.323, 23.3, 0.45], "40 to 60": [14.5, 0.228, 25.5, 0.49], "60 to 80": [15.2, 0.171, 19.9, 0.49], "80 to 100": [10.0, 0.113, 8.6, 0.38], "100 to 120": [5.9, 0.072, 3.2, 0.26], "120 to 140": [7.2, 0.058, 3.2, 0.23], "140 to 160": [8.3, 0.044, 2.7, 0.22], "160 to 180": [9.0, 0.039, 2.5, 0.21], "180 to 200": [6.9, 0.026, 1.3, 0.14], "200 to 220": [6.0, 0.017, 0.7, 0.1], "220 to 240": [3.5, 0.009, 0.2, 0.07], "240 to 260": [1.6, 0.003, 0.0, 0.04], "260 to 280": [0.7, 0.001, 0.0, 0.04]}}, "notes_on_the_results": {"remarks": ["2 of the 6 melts showed Bragg peaks at first, and ended amorphous only when cooled again, faster.", "1 of the 6 melts ended with crystallites or stacked layers, and is left out."]}, "run_times": ["r²SCAN+rVV10 relaxation, perturbation theory and Allen–Feldman sums in our DFT code, 5 runs (100 atoms): 921 to 1,269 s each on 16 vCPUs (AMD EPYC)."]}